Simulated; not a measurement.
{"formula": "Na2GeSe3", "space_group": "P2_1/c", "property": "orbital make-up of the electronic states", "method": {"name": "r²SCAN+rVV10, with Löwdin's projections of the states", "program": "our DFT code", "known_error": "In our tests on 61 crystals, our DFT code and VASP agreed within 0.05 eV on a centre and 1 point on a share nine times in ten, but another choice of orbitals often changes a share by 10 to 60% of itself, and typically moves a centre by 0.1 eV, or by 0.3 for an early metal's d and 0.7 for a metal's p."}, "notes": ["Our DFT code projects the states on free atoms' orbitals, made orthogonal by Löwdin's method, and our own script averages over energy, so counts and shares are approximate.", "A shell's centre is the mean energy of the middle 80% of its filled states, over all its element's atoms, and its marks are the means around their 10% and 90% points. Its count includes its share of the bonds, so a formally empty shell has one too.", "Energies are from the valence-band top, and states are counted down to −17 eV. A shell may have gaps between its marks, so its centre is a mean and needn't be a level. Weight in a distant band can pull a mark far out, and the centre too.", "The shares of the highest filled and the lowest empty state are means over any states that are degenerate with them. Those within 0.3 eV can differ, since a flatter band nearby can outweigh that state.", "The rest of the states lies in shells that aren't named, such as most elements' outer s, or in no orbital, as between the atoms. At the lowest empty state it is so large that the named shells are a poor description. Most metals' empty p shells aren't projected on, so their neighbours' counts and shares take in part of that weight.", "These states are calculated without spin–orbit coupling, which would split Se 4p.", "The remaining notes are on the crystal's structure and ground state.", "The gap in r²SCAN+rVV10 is typically 20 to 30% too narrow, by our tests."], "caution": "The crystal's structure or ground state is in some doubt; see the notes after the results.", "structure": {"cell": {"a": 7.046, "b": 15.968, "c": 6.041, "beta": 113.84}, "sites": [["Na", "4e", 0.0674, 0.1662, 0.0269], ["Na", "4e", 0.2774, 0.5251, 0.1652], ["Ge", "4e", 0.4671, 0.1688, 0.6527], ["Se", "4e", 0.116, 0.1463, 0.5508], ["Se", "4e", 0.3054, 0.5597, 0.6651], ["Se", "4e", 0.4515, 0.6917, 0.1924]], "relaxed_in": "r²SCAN+rVV10", "starting_structure": "a calculated one from the Materials Project"}, "values": {"filled_shells": {"Ge 4s": {"electrons_per_atom": 1.3, "centre_eV": -9.31, "lower_mark_eV": -13.9, "upper_mark_eV": -6.2}, "Ge 4p": {"electrons_per_atom": 2.3, "centre_eV": null, "lower_mark_eV": null, "upper_mark_eV": -2.2}, "Se 4p": {"electrons_per_atom": 4.7, "centre_eV": -1.7, "lower_mark_eV": -4.5, "upper_mark_eV": -0.4}}, "shares_within_0.3_eV_of_the_valence_band_top_percent": {"Se 4p": 98, "Ge 4p": 1, "the rest": 2}, "shares_within_0.3_eV_of_the_conduction_band_bottom_percent": {"Se 4p": 53, "Ge 4s": 28, "Ge 4p": 5, "the rest": 14}, "shares_of_the_highest_filled_state_percent": {"Se 4p": 98, "the rest": 1}, "shares_of_the_lowest_empty_state_percent": {"Se 4p": 40, "Ge 4s": 20, "the rest": 40}}, "ground_state": {"method": "r²SCAN+rVV10", "program": "our DFT code", "energy_above_hull_meV_per_atom": 0, "magnetic_order": "none"}, "notes_on_the_results": {"notes": ["Part of Ge 4p lies far down, among the s bands, which pull its lower mark down to −12.3 eV, and can pull its centre too, which comes out at −5.29 eV, so neither is given as a value.", "The remaining notes are on the crystal's structure and ground state.", "Learned potentials relaxed some other structures of this formula and put them higher, and DFT didn't calculate them, so one may still be lower."]}, "run_times": {"this_property": ["Our DFT code, r²SCAN+rVV10 single point with density of states (24 atoms, 60 k-points, 360-point k-mesh for the density of states): 1.7 min on 16 vCPUs (AMD EPYC)."]}}